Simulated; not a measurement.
{"formula": "InAl3P4", "space_group": "P-43m", "property": "a dopant's or impurity's charge states, levels and formation energy", "of": {"defect": "Be on Al's site"}, "series": ["Guests on Al's site in InAl3P4 (P-43m)", "Be on Al's site in different crystals"], "results": {"r²SCAN": {"method": {"name": "r²SCAN supercell at one k-point, searched from several starting structures in PBEsol, corrected for its size, and set against HSE06's band edges, with the energies of the states that are stable or nearly so from a larger supercell of 96 atoms", "program": "VASP 6.6.1 for the supercells and the alignment of the band edges, and our DFT code for the host's permittivities, gap in HSE06 and competing phases, with our own scripts for the search, the relaxations and the size correction", "known_error": "As it's run here, 23 levels of single acceptors were 0.20 eV from measured ones on average, or 48% of their mean depth, and mostly too deep. It gave no value for 1 more, which may be the harder ones. The tests of the method as it's run here weren't blind: the calculation, and our rules for which values count, were refined after results on those cases had been seen, though nothing was fitted to them. With earlier builds and no larger supercell, a blind test missed our pass mark on 15 acceptors, whose depths were 0.20 eV from measured ones on average (75% of the mean depth), and mostly too large. Formation energies were checked only for 8 interstitial 3d metals in Si, and were 0.43 eV (16%) from measured ones on average, and mostly too low.", "formation_energies": "They are VASP's, all lowered by 0.01 eV, which is our DFT code's difference from it on single points at a charge of −1, each with its own elements. That is because VASP's PAW files here are lighter."}, "values": {"host_band_gap_in_HSE06_eV": 2.4, "stable_charges": [0, -1], "transition_levels": [{"charges": "0/-1", "above_valence_band_eV": 0.17, "below_conduction_band_eV": 2.23, "kind": "probably a shallow acceptor"}], "formation_energy_with_fermi_level_at_valence_band_top_eV": {"+1": 1.52, "0": 1.37, "-1": 1.54}, "formation_energy_with_fermi_level_in_mid_gap_eV": 0.34, "growth_for_these_energies": {"favours_the_defect": "most", "chemical_potentials_from_elements_at_0_K_eV": {"Be": -0.23, "Al": -1.01}, "in_equilibrium_with": ["the phases into which the crystal would decompose, in its place", "solid Be₃P₂ (structure by analogy)", "solid BeP₂ from the Materials Project", "solid AlP from the Materials Project"]}, "unpaired_electrons": {"0": 1, "-1": 0}}, "bader_charges": {"method": "Bader's partition of r²SCAN's density in our DFT code, on VASP's structures and spins, in units of e. They are usually much smaller than formal charges.", "by_the_cell's_charge": {"0": {"guest": 1.61, "atom_that_it_replaces": 2.2, "nearest_neighbours": [{"element": "P", "count": 4, "mean_charge": -1.79, "in_the_perfect_crystal": -1.89}]}, "−1": {"guest": 1.61, "atom_that_it_replaces": 2.2, "nearest_neighbours": [{"element": "P", "count": 4, "mean_charge": -1.85, "in_the_perfect_crystal": -1.89}]}}}, "second_code": {"method": "Our DFT code repeated the stable states in r²SCAN as single points on VASP's structures and spins, with its own PAW files and its own energies of the elements. It then searched each for a lower electronic state, with the spin free and the atoms held. The structures, the band edges, any change in a larger supercell and any hydrogen-like estimate are taken from the first calculation, so those aren't checked.", "levels_above_valence_band": {"(0/−1)": {"VASP_eV": 0.17, "dft_eV": 0.17, "difference_as_percent_of_the_gap": 0.0}}, "formation_energy_from_the_elements_in_mid_gap": {"VASP_eV": 1.14, "dft_eV": 1.12, "difference_as_percent": -1.2}, "search_by_charge": {"0": "It found no state more than 0.05 eV lower.", "−1": "It found no state more than 0.05 eV lower."}}}, "HSE06": {"method": {"name": "HSE06 supercell at one k-point, with the atoms relaxed from where r²SCAN left them after a search in PBEsol, and corrected for its size, with r²SCAN's changes of energy in a larger supercell of 96 atoms", "program": "Our DFT code, after the semilocal runs in VASP 6.6.1, with our own scripts for the search, the relaxations and the size correction", "known_error": "As it's run here, 22 levels of single acceptors were 0.12 eV from measured ones on average, or 29% of their mean depth. It gave no value for 2 more, which may be the harder ones. The tests of the method as it's run here weren't blind: the calculation, and our rules for which values count, were refined after results on those cases had been seen, though nothing was fitted to them."}, "values": {"host_band_gap_eV": 2.4, "stable_charges": [0, -1], "transition_levels": [{"charges": "0/-1", "above_valence_band_eV": 0.26, "below_conduction_band_eV": 2.15, "doubt": "Its hole may be widely spread, which in so small a cell makes it too deep"}]}}, "DD-RSH-CAM": {"method": {"name": "DD-RSH-CAM supercell at one k-point, with the atoms relaxed from where r²SCAN left them after a search in PBEsol, and corrected for its size, with r²SCAN's changes of energy in a larger supercell of 96 atoms", "program": "Our DFT code, after the semilocal runs in VASP 6.6.1, with our own scripts for the search, the relaxations and the size correction", "known_error": "As it's run here, 20 levels of single acceptors were 0.53 eV from measured ones on average, or 122% of their mean depth, and mostly too deep. We count that as a miss. It gave no value for 4 more, which may be the harder ones. The tests of the method as it's run here weren't blind: the calculation, and our rules for which values count, were refined after results on those cases had been seen, though nothing was fitted to them."}, "values": {"stable_charges": null, "transition_levels": null}}}, "agreement": "The functionals r²SCAN and HSE06 agree that this defect can turn negative (an acceptor level), and that it is stable at a charge of 0 and −1. A level counts here however deep it is, and needn't dope the crystal. The defect has no settled list of charges in DD-RSH-CAM. The one level that can be compared is (0/−1): r²SCAN and HSE06 put it 7% and 11% of the way up their gaps, and differ by 4% of the gap. Levels that aren't settled in DD-RSH-CAM are left out of this comparison, and may differ more. These results aren't independent: the hybrids start from r²SCAN's structures and spins, or from each other's, and try no other charge, and r²SCAN takes HSE06's band edges.", "formation_energy_from_the_elements_in_mid_gap": {"about": "The guest comes from its element at 0 K, and any atom that it replaces returns to its own, so no compound limits their chemical potentials. The Fermi level is in the middle of HSE06's gap, and each method has its own lowest charge there. The elements have r²SCAN's structures and magnetic orders in each method, but for weak moments and moves worth under 0.05 eV, and any change that r²SCAN found in a larger supercell is added in each. Unless it's noted otherwise, the r²SCAN and rev-vdW-DF2 values are VASP's, shifted by our DFT code's difference from it on single points in r²SCAN. The HSE06 value comes from the same code and supercells as its levels, with no dispersion forces. The rev-vdW-DF2 value comes from single points in VASP on r²SCAN's structures and spins, at each charge within 0.5 eV of the lowest in r²SCAN. HSE06's and rev-vdW-DF2's formation energies haven't been checked against measurements.", "r²SCAN": {"program": "VASP, shifted towards our DFT code", "charge": -1, "energy_eV": 1.12}, "HSE06": {"program": "our DFT code", "charge": -1, "energy_eV": 1.11, "by_charge_with_fermi_level_at_valence_band_top_eV": {"0": 2.05, "−1": 2.31}}, "rev-vdW-DF2": {"program": "VASP, shifted towards our DFT code", "charge": -1, "energy_eV": 0.87}, "agreement": {"on_the_sign": "they agree", "spread_eV": 0.25, "spread_as_percent_of_the_mean_size": 24}}, "explaining_quantities": {"about": "These are for the first supercell, and the charges that came out stable, except those whose energy is only an estimate. Each functional relaxes from the last one's structure, and stops once it's predicted to gain under 8 meV more (16 in r²SCAN, after its first step), so distances may be a few hundredths of an Å off its own minimum, or still the last one's. One k-point can split bonds that should be equal, by as much as 6% for a soft centre in a narrow gap, and so a splitting of that size doesn't show a real distortion. A guest's move off its site may be false too. Orbitals are Kohn–Sham ones at the supercell's one k-point, which misses the band edges, and count from that functional's own valence-band top with no correction for the cell's charge, so they aren't transition levels. The nearest atoms needn't all be bonded.", "host_band_edges_on_r²SCAN's_structure_with_the_mean_potentials_aligned": {"r²SCAN": {"valence_band_top_eV": 0.0, "conduction_band_bottom_eV": 2.06}, "HSE06": {"valence_band_top_eV": -0.28, "conduction_band_bottom_eV": 2.12}}, "host_static_permittivity_in_r²SCAN_principal_values": [10.2, 10.2, 10.2], "r²SCAN": {"moments_and_shares": "within VASP's atomic spheres", "nearest_atoms_of_the_replaced_atom_Å": {"P": [2.38, 2.38, 2.38, 2.38]}, "by_charge": {"0": {"no_atom_moved_in_this_functional": true, "nearest_atoms_Å": {"P": [2.22, 2.22, 2.23, 2.23]}, "guest_off_its_site_Å": 0.01, "largest_move_of_a_host_atom_Å": 0.16, "the_cell's_moment_μB": 1, "moment_on_the_guest_μB": 0.0, "highest_filled_orbital": {"eV": -0.31, "percent_on_the_guest": 4}, "lowest_empty_orbital": {"eV": -0.19, "percent_on_the_guest": 2}}, "-1": {"no_atom_moved_in_this_functional": true, "nearest_atoms_Å": {"P": [2.23, 2.23, 2.23, 2.23]}, "guest_off_its_site_Å": 0.0, "largest_move_of_a_host_atom_Å": 0.16, "the_cell's_moment_μB": 0, "highest_filled_orbital": {"eV": -0.25, "percent_on_the_guest": 2}, "lowest_empty_orbital": {"eV": 2.54, "percent_on_the_guest": 2}}}}, "HSE06": {"moments_and_shares": "Hirshfeld's and Voronoi's, in our DFT code", "nearest_atoms_of_the_replaced_atom_Å": {"P": [2.38, 2.38, 2.38, 2.39]}, "by_charge": {"0": {"nearest_atoms_Å": {"P": [2.23, 2.23, 2.24, 2.24]}, "guest_off_its_site_Å": 0.01, "largest_move_of_a_host_atom_Å": 0.16, "the_cell's_moment_μB": 1, "moment_on_the_guest_μB": 0.02, "highest_filled_orbital": {"eV": -0.33, "percent_on_the_guest": 4}, "lowest_empty_orbital": {"eV": 0.0, "percent_on_the_guest": 3}}, "-1": {"no_atom_moved_in_this_functional": true, "nearest_atoms_Å": {"P": [2.23, 2.23, 2.23, 2.23]}, "guest_off_its_site_Å": 0.0, "largest_move_of_a_host_atom_Å": 0.16, "the_cell's_moment_μB": 0, "highest_filled_orbital": {"eV": -0.29, "percent_on_the_guest": 2}, "lowest_empty_orbital": {"eV": 2.91, "percent_on_the_guest": 1}}}}, "DD-RSH-CAM": {"moments_and_shares": "Hirshfeld's and Voronoi's, in our DFT code", "nearest_atoms_of_the_replaced_atom_Å": {"P": [2.38, 2.38, 2.38, 2.38]}, "by_charge": {"0": {"is_settled": false, "nearest_atoms_Å": {"P": [2.22, 2.23, 2.24, 2.24]}, "guest_off_its_site_Å": 0.01, "largest_move_of_a_host_atom_Å": 0.16, "the_cell's_moment_μB": 1, "moment_on_the_guest_μB": 0.02, "highest_filled_orbital": {"eV": -0.33, "percent_on_the_guest": 4}, "lowest_empty_orbital": {"eV": 0.24, "percent_on_the_guest": 2}}, "-1": {"is_settled": false, "no_atom_moved_in_this_functional": true, "nearest_atoms_Å": {"P": [2.23, 2.23, 2.23, 2.23]}, "guest_off_its_site_Å": 0.0, "largest_move_of_a_host_atom_Å": 0.16, "the_cell's_moment_μB": 0, "highest_filled_orbital": {"eV": -0.29, "percent_on_the_guest": 2}, "lowest_empty_orbital": {"eV": 3.07, "percent_on_the_guest": 1}}}}}, "structure": {"host": {"relaxed_in": "r²SCAN", "relaxed_by": "our DFT code", "cell": {"a": 5.579}, "sites": [["In", "1a", 0, 0, 0], ["Al", "3c", 0, 0.5, 0.5], ["P", "4e", 0.261, 0.261, 0.261]], "starting_structure": "an ordered model of a disordered alloy, made by putting other elements into a structure from the Materials Project or the Crystallography Open Database and relaxing it with the learned potential PET-OMat"}, "defect_in_r²SCAN": {"supercell_vectors_Å": [[-5.579, -5.579, 5.579], [-5.579, 5.579, 5.579], [-5.579, 0.0, -11.159]], "the_16_nearest_atoms_from_the_guest_by_charge_Å": {"0": [["P", 1.38, -1.23, -1.24], ["P", -1.38, -1.22, 1.24], ["P", -1.36, 1.26, -1.24], ["P", 1.37, 1.26, 1.24], ["In", 0.02, 2.75, 2.74], ["Al", -2.75, 0.03, -2.74], ["Al", 2.75, 0.03, 2.74], ["Al", -2.74, 2.75, -0.01], ["In", -0.02, 2.75, -2.75], ["In", -0.03, -2.75, 2.75], ["Al", 2.75, 2.75, 0.01], ["In", 0.04, -2.76, -2.75], ["Al", -2.75, -2.76, 0.03], ["Al", 2.75, -0.02, -2.76], ["Al", -2.75, -0.02, 2.76], ["Al", 2.75, -2.76, -0.04]], "-1": [["P", -1.37, 1.24, -1.24], ["P", 1.37, -1.24, -1.24], ["P", -1.37, -1.24, 1.24], ["P", 1.37, 1.24, 1.24], ["In", 0.02, 2.74, 2.74], ["In", -0.02, 2.74, -2.75], ["Al", -2.74, 2.75, -0.01], ["Al", 2.75, 2.75, 0.01], ["Al", -2.74, 0.02, -2.75], ["Al", 2.75, 0.02, 2.75], ["In", -0.04, -2.76, 2.74], ["Al", -2.75, -0.03, 2.75], ["Al", -2.75, -2.76, 0.03], ["In", 0.04, -2.76, -2.75], ["Al", 2.75, -2.76, -0.03], ["Al", 2.75, -0.03, -2.75]]}}}, "notes": {"on all the methods": ["Charges from +1 to −1 were calculated, in a supercell of 48 atoms whose images lie 9.7 Å apart. There, at one mean-value k-point, away from Γ, VASP relaxed 38 defect structures with PBEsol, and then, with r²SCAN, the best at each charge that the defect held. A relaxation stops, often at its first step in the second functional, once it is predicted to gain under 4 meV more in the first or 8 meV in the second (16 after its first step), and that gain is counted. One that runs out of steps may have up to 50 meV left. The size correction (after Kumagai and Oba) uses a static permittivity of 10.2. Of the structures in PBEsol, 28 began from random distortions, at charges of +1, 0 and −1, and eleven of these came to no usable end. Where PBEsol left other forms near the best there, the lowest few were relaxed in r²SCAN too. That stage found no clearly lower state that is counted.", "Every value leaves out spin–orbit coupling, which in r²SCAN narrows the host's gap by 0.04 eV (2%).", "The host was relaxed with its symmetry kept. On a coarser k-mesh that both codes took, VASP's gap with the supercell's PAW files differs from our DFT code's in HSE06 by +0.001 eV (+0.1%), and in DD-RSH-CAM by +0.004 eV (+0.1%).", "DD-RSH-CAM's share of exact exchange comes from the electronic permittivity in r²SCAN, and wasn't made self-consistent. Fitted to the screening in the random-phase approximation on r²SCAN's bands, its inverse range is 1.23 Å⁻¹.", "The search can still miss a lower structure. In 91 settled defects of a random sample, twelve further random starting structures at each charge that they held lowered the least energy at some Fermi level by over 0.1 eV in 11, in r²SCAN's first supercell. The median of those falls was 0.4 eV (17% of the gap), and the largest 1.9 eV. Counting unstable charges too, 27 of 424 states fell by over 0.1 eV. This record's values include no such further random structures.", "To scale any error here, 0.1 eV is 4.2% of this crystal's gap in HSE06. The tests and other runs of ours that the methods' notes cite mostly used earlier builds of the programs."], "on r²SCAN": ["Aligned by the mean electrostatic potential, HSE06's valence-band top lies 0.28 eV below r²SCAN's, and its conduction-band bottom 0.06 eV above r²SCAN's, whose gap is 2.06 eV with the supercell's settings. Unless it is said below, a deep level stays put while those edges move, so its depth changes by that edge's shift.", "With r²SCAN, VASP also relaxed the states that are stable or nearly so in a larger supercell, of 96 atoms whose images lie 13.7 Å apart, and corrected them likewise. That changed their energies by −0.09 eV at +1, −0.31 eV at 0 and −0.02 eV at −1. The results include those changes, while the structures and the relaxation that follows a capture are the first cell's. Any other charge takes the change of the nearest one that was repeated. Counting from the valence-band top, the first cell alone gave (0/−1) shallow, about 0.14 eV from the valence-band top by a hydrogen-like model.", "No positive state was found to be stable in the gap (though the crossing (+1/0) lies only 0.15 eV inside the valence band). At a charge of 0 the hole has a wide orbital made of the band's own states, so that hole's energy is counted from the valence-band top, and moves with it from r²SCAN to HSE06.", "At a charge of −1, it has 4 P at 2.23 Å, where Al had 4 P at 2.38 Å. At a charge of 0, with one unpaired electron, it has 4 P at 2.23 Å, where Al had 4 P at 2.38 Å.", "At a charge of +1 it or the atoms near it can rearrange, but the best such structure that was found misses being stable by 0.15 eV where it comes nearest: it has 4 P at 2.13 to 2.27 Å, where Al had 4 P at 2.38 Å, and lies 0.4 Å off the site, and 2 P atoms have moved 0.7 Å towards the defect's site, and two P have formed a bond of 2.40 Å.", "These energies put the crystal 12 meV per atom above its competing phases of other formulas, which is within the functional's error, so it is taken as level with them, which narrows the chemical potentials' range or fixes them.", "The following capture's numbers are only for information, and aren't settled, since a carrier has a wide orbital, which so small a cell confines. At a charge of 0 the defect can capture an electron from the conduction-band bottom, which frees 2.23 eV. The atoms then move, by 0.3 amu^½ Å in mass-weighted distance, and give 0.07 eV to phonons, so the emission peaks at 2.16 eV. Of that relaxation, 0.04 eV is the correction for the cell's size, mostly for the ions' polarisation beyond it. The motion and its forces are only those within the cell. They relax too little within the cell for the phonons' energy to be told from noise, but by a classical estimate the band is 0.14 eV wide at half its height at 300 K. As it came, that energy is 45 meV, for a Huang–Rhys factor of 1.5, which is only for information. The two states' parabolas cross 17.5 eV up, which is the classical barrier to capture without light. Any error in HSE06's gap passes into these energies.", "With the Fermi level less than 0.86 eV below the conduction-band bottom its energy is below zero, so it would form until it had pushed the Fermi level back.", "The level (0/−1) is probably shallow, since nearly all of its depth is the correction for the cell's size. HSE06 often makes so wide a gap too narrow, by a few tenths of an eV or, in the widest, by over 2 eV, so levels may lie further from one edge or both than is given, and one just inside the true gap may be missed. The edges' error also passes into the formation energies of charged states, and of those with a shallow or localised carrier.", "The chemical potentials rest on energies at 0 K in r²SCAN, by our DFT code, of the elements, the host and any competing phases, each relaxed within its symmetry and searched for lower magnetic states in small cells. Those phases were picked from lists of known and predicted crystals by earlier calculations and learned potentials' estimates, so one may have been missed. Unmeasured cells that seem to be only the host with a little of the guest weren't counted.", "Only the nearest neighbours are listed, so longer bonds may be left out."], "on HSE06": ["Our DFT code then relaxed the perfect cell and three of the defect's structures in HSE06, on the same lattice. The perfect cell's atoms moved by up to 0.01 Å, which gained 0.00 eV, and the defect's structures were given the same moves beforehand. The valence-band top and the gap of 2.40 eV are HSE06's by our DFT code for the crystal's own cell, whose atoms were relaxed likewise, but on a k-mesh and with its symmetry kept. That hardly changed the gap.", "A carrier is widely spread in the hybrid. In so small a cell such a hole's exchange with itself and the size correction tend to make its level too deep, and it may really be shallow.", "At each structure's end our DFT code searched for a lower electronic state, with the net spin free. The atoms were held in that search, so it can miss a state that is lower only once they have moved. For the states that count it found none more than 0.03 eV lower.", "With r²SCAN, VASP also relaxed the states that are stable or nearly so in a larger supercell, of 96 atoms whose images lie 13.7 Å apart, and corrected them likewise. That changed their energies by −0.09 eV at +1, −0.31 eV at 0 and −0.02 eV at −1. HSE06 wasn't run in that cell, and its energies at those charges are given the same changes. Any other charge takes the change of the nearest one that was repeated.", "As the Fermi level rises through the gap, the defect's charge goes from 0 to −1. (0/−1) lies 0.26 eV above the valence-band top and 2.15 eV below the conduction-band bottom. No positive state was found to be stable in the gap (though the crossing (+1/0) lies only 0.23 eV inside the valence band).", "Counting from the valence-band top, the study from r²SCAN's energies, in the same gap, has (0/−1) at 0.17 eV.", "At a charge of −1, it has 4 P at 2.23 Å, where Al had 4 P at 2.38 Å. At a charge of 0, with one unpaired electron and 42% of the atoms' spin on six P, it has 4 P at 2.23 Å, where Al had 4 P at 2.38 Å.", "At a charge of +1 it can rearrange, but the best such structure that was found misses being stable by 0.23 eV where it comes nearest: it has 4 P at 2.13 to 2.27 Å, where Al had 4 P at 2.38 Å, and lies 0.4 Å off the site, and 2 P atoms have moved 0.7 Å towards the defect's site, and two P have formed a bond of 2.39 Å.", "The defect's own relaxation in HSE06 gained 0.01 eV at +1, 0.01 eV at 0 and 0.00 eV at −1. At a charge of 0 a carrier has a wide orbital, which in so small a cell gains up to 0.13 eV too much by exchange with itself, so it may be bound that much less.", "The following capture's numbers are only for information, and aren't settled, since a carrier has a wide orbital, which so small a cell confines. At a charge of 0 the defect can capture an electron from the conduction-band bottom, which frees 2.15 eV. The atoms then move, by 0.6 amu^½ Å in mass-weighted distance, and give 0.07 eV to phonons, so the emission peaks at 2.07 eV. Of that relaxation, 0.04 eV is the correction for the cell's size, mostly for the ions' polarisation beyond it. The motion and its forces are only those within the cell. They relax too little within the cell for the phonons' energy to be told from noise, but by a classical estimate the band is 0.14 eV wide at half its height at 300 K. As it came, that energy is 44 meV, for a Huang–Rhys factor of 1.7, which is only for information. The two states' parabolas cross 14.6 eV up, which is the classical barrier to capture without light. Any error in HSE06's gap passes into these energies.", "HSE06 often makes so wide a gap too narrow, by a few tenths of an eV or, in the widest, by over 2 eV, so levels may lie further from one edge or both than is given, and one just inside the true gap may be missed.", "Only the nearest neighbours are listed, so longer bonds may be left out."], "on DD-RSH-CAM": ["Our DFT code then relaxed the perfect cell and three of the defect's structures in DD-RSH-CAM, on the same lattice. The perfect cell's atoms hardly moved. The valence-band top and the gap of 2.55 eV are DD-RSH-CAM's by our DFT code for the crystal's own cell, whose atoms were relaxed likewise, but on a k-mesh and with its symmetry kept. That hardly changed the gap. DD-RSH-CAM's share of exact exchange falls from 100% at short range to 13% at long range, which is the inverse of the crystal's electronic permittivity, and is half way between at 0.4 Å.", "At each structure's end our DFT code searched for a lower electronic state, with the net spin free. The atoms were held in that search, so it can miss a state that is lower only once they have moved. For the states that count it found none more than 0.03 eV lower.", "With r²SCAN, VASP also relaxed the states that are stable or nearly so in a larger supercell, of 96 atoms whose images lie 13.7 Å apart, and corrected them likewise. That changed their energies by −0.09 eV at +1, −0.31 eV at 0 and −0.02 eV at −1. DD-RSH-CAM wasn't run in that cell, and its energies at those charges are given the same changes. Any other charge takes the change of the nearest one that was repeated.", "Its levels in DD-RSH-CAM aren't settled, since at a charge of 0 a carrier has a wide orbital, which in so small a cell gains up to 0.2 eV too much by exchange with itself.", "Counting from the valence-band top, the study from r²SCAN's energies, in HSE06's gap of 2.4 eV, has (0/−1) at 0.17 eV. That puts (0/−1) 2.23 eV below HSE06's conduction-band bottom.", "These further numbers aren't settled. By DD-RSH-CAM's own states, at +1, 0 and −1, (0/−1) lies 0.38 eV above the valence-band top. The energy of so spread a hole depends on the cell. At its one k-point, the perfect crystal's highest filled level lies 0.45 eV below the valence-band top, and the hole gains up to 0.23 eV by exchange with itself."]}, "run_times": ["HSE06 single point, with a search for lower states, in our DFT code, 2 runs (48 atoms): 39 to 54 s each on 8 vCPUs (AMD EPYC).", "HSE06 relaxation, with a search for lower states, in our DFT code, 4 runs (48 atoms): 34 to 210 s each on 8 vCPUs (AMD EPYC, Intel Xeon).", "HSE06 band edges of the host in our DFT code, 2 runs (8 atoms): 5 to 9 s each on 16 vCPUs (AMD EPYC).", "HSE06 relaxation of the host's own cell in our DFT code (8 atoms): 13 s on 8 vCPUs (AMD EPYC).", "DD-RSH-CAM single point, with a search for lower states, in our DFT code (48 atoms): 67 s on 8 vCPUs (AMD EPYC).", "DD-RSH-CAM relaxation, with a search for lower states, in our DFT code, 4 runs (48 atoms): 33 to 444 s each on 8 vCPUs (AMD EPYC, Intel Xeon).", "DD-RSH-CAM band edges of the host in our DFT code, 2 runs (8 atoms): 6 to 10 s each on 16 vCPUs (AMD EPYC).", "DD-RSH-CAM relaxation of the host's own cell in our DFT code (8 atoms): 36 s on 8 vCPUs (Intel Xeon).", "HSE06 single point of a reference in our DFT code, 2 runs (1 to 2 atoms): 11 to 12 s each on 8 vCPUs (AMD EPYC).", "r²SCAN single point, with a search for lower states, in our DFT code, 3 runs (48 atoms): 22 to 111 s each on 8 vCPUs (AMD EPYC, Intel Xeon).", "r²SCAN single point of a reference in our DFT code, 2 runs (1 to 2 atoms): 3 to 7 s each on 8 vCPUs (AMD EPYC, Intel Xeon)."]}